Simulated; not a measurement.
{"property": "capture of carriers at a defect's level", "host": "θ-Al₂O₃", "formula": "Al2O3", "space_group": "C2/m", "defect": "a vacancy of O", "symbol": "v_O", "level": "(+1/0)", "lies_on": "site 3 of O's 3 kinds (3 Al at a mean 1.79 Å in the crystal)", "method": "Every value is calculated by DFT, and not measured, in our plane-wave PAW DFT code. Each is under its method's name: the screened hybrid HSE06; DD-r²SCAN, which is r²SCAN with a share of 1/ε∞ = 0.332 of unscreened exact exchange; the middle-range hybrid HISS; or plain r²SCAN, whose gap is too narrow. The cell has 190 sites, on r²SCAN's lattice, with one mean-value k-point and smooth cutoffs centred on 510 eV (HSE06 and HISS) and 540 eV (DD-r²SCAN and r²SCAN). Each charge's start came from a search of many sites, shapes and spins in r²SCAN and HSE06, on an earlier build. HSE06 relaxed those starts. To find two states that a downhill path joins, one charge's structure is then given the other charge and relaxed. Each method relaxed both states at those spins, and followed each along the line through the minima, with closed shells kept unpolarised. Lower electronic states were searched for at both minima's structures, and not at the other points. The points take a looser SCF tolerance than the default, which moved a test's energy by under 0.2 meV. Where the carrier leaves its orbital on the defect, the difference of the two curves is extended as a straight line. Levels have Kumagai and Oba's correction (Phys. Rev. B 89, 195205), and count from that method's own band edges. The ions beyond the cell are added, as a second vibration that a point charge displaces, to the relaxation energies, Huang–Rhys factors, light, barriers and cross-sections. Cross-sections follow Alkauskas, Yan and Van de Walle (Phys. Rev. B 90, 075202), on each method's anharmonic curves. All take HSE06's electron–phonon coupling with the bands within 26 meV of the edge, uncorrected for the cell's charge, and a point charge's Sommerfeld factor at HSE06's harmonic mean mass. That analysis is by our own code. There is no spin–orbit coupling, dispersion term, vibrational entropy or narrowing of the gap by vibrations.", "lab_check": {"result": "This kind missed most of the marks that were set before it was compared with measurements. Only its levels passed. The figures are HSE06's, mostly for Si, Ge and GaN, and no gate oxide or silicon nitride was checked.", "levels": "Passed in HSE06 and DD-r²SCAN, and missed in the other two. 55 of 57 were found, and missed by 0.13 eV on average (10% of the gap), and by up to 0.67. DD-r²SCAN's missed by 0.13, HISS's by 0.18 and r²SCAN's by 0.28. Differences within a host missed by 0.14 eV, which is 90% of their mean size, though those over 0.2 eV had the right sign in 93% of pairs. The only three in oxides (Ga₂O₃ and ZnO) were all about 0.4 eV too shallow (34 to 71% of their depth). HSE06's gaps of GaN and AlN are 8% too narrow, and the other hybrids' 5 to 16% too wide. Oxides' gaps may be further off.", "relaxation_energies": "Missed. 20 were too large by 0.17 eV on average (53% of the measured mean), as an offset and not a factor, and the other hybrids' were larger still. In GaN about 0.07 eV of that comes from how the measured ones are defined. Changes within a host were good to 28%, and those over 0.1 eV had the right sign in 96% of pairs. Ten phonon energies were 37% too low, largely as they leave out the ions beyond the cell.", "light": "Missed. All 16 energies were too low, by 0.45 eV on average (17%; DD-r²SCAN's missed by 12% and HISS's by 11%) and by up to 1.3 in ZnO, though changes over 0.2 eV within a host all had the right sign. Ten widths in GaN were within 11% on average, but their order was unreliable.", "cross_sections": "Missed badly. 30 of 44 got a value. The 16 that release under three times their relaxation energy were off by a median factor of 10, and by up to 10⁵. The other 14 were off by a median factor of about 6,000, and by up to 10¹⁰ or more, nearly all too low, as were all 7 at attractive centres.", "barriers": "Missed. The cross-sections' own had a value for only 11, which missed by 0.02 eV on average, or as much as their size. Of the 16 classical barriers on the curves, 8 were under 0.1 eV, and the rest were 0.12 to 2.3 eV. So a high barrier or a small cross-section here doesn't show that the real capture is slow."}, "known_error": "A random sample, of 69 levels of 25 defects, was repeated in HSE06 in a cell about twice as large, at one k-point. In gaps over 2 eV the levels moved by 0.3% of the gap on average, the relaxation energies by 1.5% of their mean and the barriers by 5% of theirs. In narrower gaps those were 1.3%, 7% and 27%, the last mostly in a few cases. Cross-sections typically moved under twofold, but at worst by over 10⁵ (in Ge). By the later, fuller set of those repeats, about one in nine distances between the minima, and one in seven Huang–Rhys factors, moved by 10% or more. Searching 26 crossings in all coordinates changed their barriers by about 20% of their mean, and lowered 5 by over 0.1 eV. In a small cell, VASP's HSE06 repeated 172 sums of the two relaxation energies to 0.3% of their mean in the wider gaps, and to 0.5% in the narrower. In one more it ended in another electronic state, and was 55% higher. A barrier that rests on an extended curve is rough. Searching 61 defects again, with three times the random moves, found a lower state at 7 of their 183 stable charges (4%).", "definitions": "Q is the mass-weighted distance along the straight line from the higher charge's minimum (x = 0) to the lower's (x = 1). A charge's relaxation energy is its energy at the other's structure above its own minimum. Its phonon energy is from the cell's curvature along Q about that minimum, and its Huang–Rhys factor counts the phonons in its relaxation. A barrier on the curves is the least classical energy at which the two states meet, with the carrier at its band's edge. Tunnelling or a crossing off the line can make a real activation energy far lower, and a repulsive centre's field adds to it. Marcus's is (released − λ)²/4λ, for the mean relaxation energy λ, where the two are within twofold. A capture is inverted if it releases more than the final charge's relaxation energy. Light's energies are vertical ones, between the level and that band's edge. They're given where they lie in the gap and both charges keep the carrier on the defect, and don't show that it glows. A width is at half height, for a Gaussian. It takes one vibration along the line for all those in the cell, and so is narrower than they would give wherever soft and stiff ones both take part. A cross-section is for direct capture by many phonons alone, into one final structure, and is the coefficient over √(3kT/m), with the density-of-states mass. It leaves out capture through excited or hydrogen-like states, other vibrations, Auger capture and light, so a real one can be far larger. The carrier is taken to be in its band, though many oxides trap holes by themselves. A host's atom between the sites, with an empty site beside it, has sometimes just swung aside by about 1 Å, with its bonds whole. A small v is a vacancy.", "notes_with_values_in_HSE06_unless_they_name_another_method": ["Some of these results are doubtful; see the notes after them."], "band_gap_eV": {"HSE06": 6.58, "DD-r²SCAN": 8.65, "HISS": 7.84, "r²SCAN": 5.57}, "level_above_valence_band_eV": {"HSE06": 2.69, "DD-r²SCAN": 4.01, "HISS": 3.48, "r²SCAN": 1.94}, "distance_between_the_minima_u½Å": {"HSE06": 2.09, "DD-r²SCAN": 2.06, "HISS": 2.09, "r²SCAN": 2.04}, "longest_move_of_an_atom_Å": {"HSE06": 0.22, "DD-r²SCAN": 0.22, "HISS": 0.22, "r²SCAN": 0.21}, "part_of_each_relaxation_energy_from_ions_beyond_the_cell_eV": 0.37, "states": [{"charge": 1, "net_spin_μB": 1, "structure_in_HSE06": "A 3-fold site of O is empty.", "relaxation_energy_eV": {"HSE06": 1.52, "DD-r²SCAN": 1.6, "HISS": 1.62, "r²SCAN": 1.46}, "phonon_energy_meV": {"HSE06": 45, "DD-r²SCAN": 47, "HISS": 47, "r²SCAN": 46}, "Huang_Rhys_factor": {"HSE06": 29.0, "DD-r²SCAN": 29.0, "HISS": 30.0, "r²SCAN": 27.0}}, {"charge": 0, "net_spin_μB": 0, "structure_in_HSE06": "A 3-fold site of O is empty.", "relaxation_energy_eV": {"HSE06": 1.6, "DD-r²SCAN": 1.65, "HISS": 1.68, "r²SCAN": 1.54}, "phonon_energy_meV": {"HSE06": 51, "DD-r²SCAN": 53, "HISS": 53, "r²SCAN": 51}, "Huang_Rhys_factor": {"HSE06": 27.0, "DD-r²SCAN": 28.0, "HISS": 28.0, "r²SCAN": 26.0}}], "electron_capture": {"reaction": "v_O(+1) + e⁻ → v_O(0)", "centre": "attractive", "energy_released_eV": {"HSE06": 3.88, "DD-r²SCAN": 4.64, "HISS": 4.36, "r²SCAN": 3.63}, "Marcus's_barrier_eV": {"HSE06": 0.87, "DD-r²SCAN": 1.4, "HISS": 1.11, "r²SCAN": 0.76}, "emitted_light_eV": {"HSE06": 2.29, "DD-r²SCAN": 2.99, "HISS": 2.68, "r²SCAN": 2.09}, "its_width_at_0_K_eV": {"HSE06": 0.73, "DD-r²SCAN": 0.74, "HISS": 0.75, "r²SCAN": 0.72}, "absorbed_light_that_frees_the_carrier_eV": {"HSE06": 5.4, "DD-r²SCAN": 6.23, "HISS": 5.98, "r²SCAN": 5.09}, "doubts_on_the_cross_section": "An attractive centre often captures much faster through its hydrogen-like states.", "direct_multiphonon_cross_section_at_300_K_cm²": {"HSE06": 5.3e-20, "DD-r²SCAN": 5.6e-24, "HISS": 5.8e-22, "r²SCAN": 4e-19}, "its_range_among_the_hybrids_in_decades": 4.0, "in_HSE06": {"coupling_eV_per_u½Å": 0.1, "coupling_taken_at": "v_O(0)", "Sommerfeld_factor_at_300_K": 12.0, "coefficient_at_300_K_cm³_per_s": 1e-12, "cross_section_cm²": {"150 K": 1.5e-20, "450 K": 3.6e-19}, "its_activation_energy_near_300_K_eV": 0.1}}, "hole_capture": {"reaction": "v_O(0) + h⁺ → v_O(+1)", "centre": "neutral", "energy_released_eV": {"HSE06": 2.69, "DD-r²SCAN": 4.01, "HISS": 3.48, "r²SCAN": 1.94}, "barrier_rests_on_an_extended_curve_in": "r²SCAN", "barrier_on_the_curves_eV": {"r²SCAN": 0.04}, "Marcus's_barrier_eV": {"HSE06": 0.21, "DD-r²SCAN": 0.88, "HISS": 0.5, "r²SCAN": 0.03}, "emitted_light_eV": {"HSE06": 1.18, "DD-r²SCAN": 2.42, "HISS": 1.85, "r²SCAN": 0.48}, "its_width_at_0_K_eV": {"HSE06": 0.71, "DD-r²SCAN": 0.74, "HISS": 0.74}, "absorbed_light_that_frees_the_carrier_eV": {"HSE06": 4.29, "DD-r²SCAN": 5.66, "HISS": 5.15, "r²SCAN": 3.48}, "direct_multiphonon_cross_section_at_300_K_cm²": {"HSE06": 2.7e-17, "DD-r²SCAN": 9.3e-23, "HISS": 8.3e-20, "r²SCAN": 1.8e-15}, "its_range_among_the_hybrids_in_decades": 5.5, "in_HSE06": {"coupling_eV_per_u½Å": 0.015, "coupling_taken_at": "v_O(+1)", "Sommerfeld_factor_at_300_K": 1.0, "coefficient_at_300_K_cm³_per_s": 1.2e-10, "cross_section_cm²": {"150 K": 2.1e-17, "450 K": 4.6e-17}, "its_activation_energy_near_300_K_eV": 0.02}}, "agreement_between_methods": {"the_level_lies": {"in the gap's lower half": "HSE06, DD-r²SCAN, HISS and r²SCAN"}, "the_lower_barrier_on_the_curves_is": {"the hole's": "HSE06, DD-r²SCAN, HISS and r²SCAN"}, "the_electron's_capture_is": {"inverted": "HSE06, DD-r²SCAN, HISS and r²SCAN"}, "the_hole's_capture_is": {"inverted": "HSE06, DD-r²SCAN, HISS and r²SCAN"}, "range_of_λ_among_the_hybrids_as_percent_of_its_mean": 6}, "atoms_in_HSE06": {"orbital_that_takes_the_carrier": "By Löwdin's projections at x = 0.5 and one k-point, which can make like atoms differ, it has 29% on Al1 (mostly p), 29% on Al2 (mostly p) and 8% on Al3 (mostly p), and 1% on the half of the atoms that is furthest from the defect.", "bonds_and_near_distances_that_change_most_Å_from_+1_to_0": ["Al3–Al1 3.486 → 3.152", "Al3–Al2 3.485 → 3.151", "Al1–Al2 2.942 → 2.624", "Al3–O6 1.809 → 1.885", "Al1–O4 1.766 → 1.836", "Al2–O3 1.765 → 1.835", "Al2–O2 1.728 → 1.781", "Al1–O1 1.728 → 1.781", "O5–Al2 1.749 → 1.792"], "shortest_distances_between_a_vacancy's_neighbours_Å": ["Al–Al 2.94 → 2.62 (2.91 in the perfect crystal)", "Al–Al 3.48 → 3.15 (3.20 in the perfect crystal)", "Al–Al 3.49 → 3.15 (3.20 in the perfect crystal)"], "columns": "atom | place at x = 0, in Å from the defect's middle | move to x = 1, in Å | moments at x = 0 and 1, in μB", "nearest_atoms": ["Al1 | 1.03 -1.47 0.31 | -0.15 0.16 -0.04 | 0.28 0.00", "Al2 | 1.03 1.47 0.32 | -0.15 -0.16 -0.04 | 0.28 0.00", "Al3 | -2.05 0.00 -0.37 | 0.14 0.00 0.03 | 0.07 0.00", "O1 | 1.34 -1.44 2.01 | -0.01 -0.01 -0.02 | 0.04 0.00", "O2 | 1.34 1.44 2.02 | -0.01 0.01 -0.02 | 0.04 0.00", "O3 | 2.24 1.44 -0.97 | -0.01 0.02 0.00 | 0.03 0.00", "O4 | 2.25 -1.44 -0.97 | -0.02 -0.01 0.00 | 0.03 0.00", "O5 | 0.03 2.87 0.00 | -0.02 -0.02 0.00 | 0.01 0.00", "O6 | -3.77 0.00 -0.95 | 0.07 0.00 0.01 | 0.00 0.00"]}, "curves_in_HSE06": {"columns": "x | Q in u½Å | the cell's energy in eV above its own minimum, of v_O(+1) | of v_O(0). Brackets mark a point that the curve leaves out, as one charge's electrons are changing their state there or before it, and a dash one that wasn't obtained.", "points": ["-1.67 | -3.49 | 2.578 | (6.646)", "-1.20 | -2.50 | 1.383 | 4.986", "-0.76 | -1.60 | 0.586 | 3.464", "-0.36 | -0.74 | 0.132 | 2.167", "0.00 | 0.00 | 0.000 | 1.230", "0.25 | 0.52 | 0.068 | 0.712", "0.50 | 1.04 | 0.278 | 0.325", "0.75 | 1.57 | 0.637 | 0.083", "1.00 | 2.09 | 1.150 | 0.000", "1.32 | 2.77 | 2.054 | 0.151", "1.64 | 3.43 | 3.185 | 0.614", "1.96 | 4.09 | (4.179) | 1.416", "2.28 | 4.76 | – | 2.619"]}, "host_crystal": {"primitive_cell_Å": ["0.0000 2.9100 0.0000", "-1.3533 0.0000 5.4554", "5.9045 -1.4550 -0.0128"], "supercell_matrix": [[4, -1, 0], [1, -1, -2], [3, 2, 1]], "nearest_image_Å": 12.9, "means_over_directions_in_r²SCAN": {"optical_permittivity": 3.01, "static_permittivity": 8.41, "mean_longitudinal_optical_phonon_meV": 105}, "masses_of_one_band_and_valley_in_HSE06": {"electron": {"density_of_states": 0.38, "harmonic_mean": 0.38}, "hole": {"density_of_states": 6.6, "harmonic_mean": 4.1}}}, "notes_on_the_results": {"notes_with_values_in_HSE06_unless_they_name_another_method": ["This v_O(+1) lies 0.30 eV above the lowest that was found at that charge, which lies on site 1 of O's 3 kinds (3 Al at a mean 1.83 Å in the crystal). The level between the two charges' lowest states, which needs a change of site, is at 3.00 eV from the valence band's edge.", "v_O(+1) is never the lowest charge (a negative U), by at least 0.32 eV: +2 and 0 are equal at 3.32 eV from the valence band's edge, though their lowest states and its own aren't all on one kind of site."]}, "run_times": ["HSE06 relaxation and search for lower electronic states in our DFT code, 4 runs (189 atoms): 16 to 29 s each on one H100.", "HSE06 in our DFT code: both charges' relaxations, the points of both curves, and the searches for lower electronic states (189 atoms): 126 s on one H100.", "HSE06 relaxation of the perfect supercell, and band edges in the primitive cell, in our DFT code (190 atoms): 13 s on one H100.", "HSE06 electron–phonon couplings with the band edges in our DFT code (189 atoms): 117 s on one H100.", "DD-r²SCAN in our DFT code: both charges' relaxations, the points of both curves, and the searches for lower electronic states (189 atoms): 193 s on one H100.", "DD-r²SCAN relaxation of the perfect supercell, and band edges in the primitive cell, in our DFT code (190 atoms): 14 s on one H100.", "HISS in our DFT code: both charges' relaxations, the points of both curves, and the searches for lower electronic states (189 atoms): 201 s on one H100.", "HISS relaxation of the perfect supercell, and band edges in the primitive cell, in our DFT code (190 atoms): 23 s on one H100.", "r²SCAN in our DFT code: both charges' relaxations, the points of both curves, and the searches for lower electronic states (189 atoms): 574 s on 32 vCPUs (AMD EPYC 9755).", "r²SCAN relaxation of the perfect supercell, and band edges in the primitive cell, in our DFT code (190 atoms): 19 s on 32 vCPUs (AMD EPYC)."]}